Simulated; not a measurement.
{"formula": "Ti6CoAs2", "space_group": "P-62m", "property": "altermagnetism and spin splitting", "method": {"name": "r²SCAN", "program": "dft", "known_error": "Its classing of a given order agreed with a second analysis for all 137 antiferromagnets in our tests, so it is as sure as the calculated order and structure."}, "notes": ["The remaining notes are on the crystal's structure and ground state.", "r²SCAN puts the magnetic metals Cr, Fe and Co too low in energy beside many of their compounds, so one that has been made can seem unstable, most of all where that element is among its competing phases."], "caution": "The crystal's structure or ground state is in some doubt; see the notes after the results.", "values": {"is_altermagnet": false, "largest_spin_moment_within_a_sphere_μB": 0.38}, "structure": {"cell": {"a": 6.958, "c": 3.322}, "sites": [["Ti", "3f", 0.4089, 0, 0], ["Ti", "3g", 0.752, 0, 0.5], ["Co", "1a", 0, 0, 0], ["As", "2d", "1/3", "2/3", 0.5]], "relaxed_in": "r²SCAN", "starting_structure": "a calculated one, made by putting other elements into a structure from the Materials Project or the Crystallography Open Database and relaxing it with the learned potential PET-OMat"}, "ground_state": {"method": "r²SCAN", "program": "dft", "energy_above_hull_meV_per_atom": 13, "magnetic_order": "antiferromagnetic"}, "notes_on_the_results": {"notes": ["In the calculated order, spins are parallel out to 2.84 Å, and opposed in all of the Co–Co pairs at 3.32 Å and in all of the Ti1–Ti1 pairs at 3.32 Å. An element's sites are numbered as they come in the structure. The real crystal's pattern can be another.", "It isn't an altermagnet, since a translation takes one spin's atoms to the other's, which makes the two spins' bands the same at every k-point. None of the orders that were searched is one.", "The remaining notes are on the crystal's structure and ground state.", "DFT often gives a metal weak moments that the real one lacks, so this one's may not be real."]}}